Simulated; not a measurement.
{"formula": "GeAsSe", "space_group": "C2/m", "property": "infrared spectrum", "method": {"name": "r²SCAN+rVV10, from the harmonic vibrations at Γ and the Born charges, with the response to a field in r²SCAN", "program": "dft", "known_error": "In our tests of r²SCAN on 200 measured infrared and Raman lines of 41 crystals, half of the frequencies were within 1.6% and nine in ten within 7%, soft ones worst, but no intensity was compared with a measurement."}, "notes": ["By symmetry, the optical modes are 6Ag + 3Bg, seen in Raman spectra alone; and 2Au + 4Bu, seen in infrared spectra alone.", "Only a few kinds of bond are examined in naming a mode's motion, so it may also stretch others.", "The lines are at their harmonic, transverse frequencies. Stability away from Γ wasn't calculated. Intensities are areas, averaged over directions and for a mole of the formula as it's written. A relative one has the largest as 100, and is null where symmetry forbids the line. Brackets give the direction of the field that is absorbed. Only the main shares of the kinetic energy are given."], "caution": "Some of these results are doubtful; see the notes after them.", "structure": {"cell": {"a": 11.511, "b": 3.84, "c": 6.773, "beta": 93.78}, "sites": [["Ge", "4i", 0.0514, 0, 0.2916], ["As", "4i", 0.4003, 0, 0.9192], ["Se", "4i", 0.1454, 0, 0.6151]], "relaxed_in": "r²SCAN+rVV10", "starting_structure": "a calculated one from the Alexandria database"}, "values": {"infrared_active_lines": 6, "strongest_line_cm-1": 271, "its_intensity_km_per_mol": 160, "total_intensity_km_per_mol": 402, "highest_polar_longitudinal_frequency_cm-1": 303, "lines": [{"frequency_cm-1": 45, "symmetry": "Bg", "relative_intensity": null, "raman_active": true, "kinetic_energy": "Se 94%"}, {"frequency_cm-1": 65, "symmetry": "Au (∥ b)", "relative_intensity": 2, "raman_active": false, "kinetic_energy": "Se 65%, As 21%"}, {"frequency_cm-1": 72, "symmetry": "Bg", "relative_intensity": null, "raman_active": true, "kinetic_energy": "Ge 53%, As 41%"}, {"frequency_cm-1": 90, "symmetry": "Ag", "relative_intensity": null, "raman_active": true, "kinetic_energy": "Se 45%, Ge 43%"}, {"frequency_cm-1": 116, "symmetry": "Bu (⊥ b)", "relative_intensity": 0, "raman_active": false, "kinetic_energy": "As 66%, Se 23%"}, {"frequency_cm-1": 135, "symmetry": "Ag", "relative_intensity": null, "raman_active": true, "kinetic_energy": "As 42%, Ge 31%, Se 27%"}, {"frequency_cm-1": 182, "symmetry": "Bu (⊥ b)", "relative_intensity": 11, "raman_active": false, "kinetic_energy": "Se 51%, As 49%"}, {"frequency_cm-1": 207, "symmetry": "Ag", "relative_intensity": null, "raman_active": true, "kinetic_energy": "Se 58%, As 39%"}, {"frequency_cm-1": 233, "symmetry": "Au (∥ b)", "relative_intensity": 85, "raman_active": false, "kinetic_energy": "Ge 54%, As 46%"}, {"frequency_cm-1": 239, "symmetry": "Ag", "relative_intensity": null, "raman_active": true, "kinetic_energy": "As 65%, Ge 21%", "motion": "stretches As–As"}, {"frequency_cm-1": 244, "symmetry": "Ag", "relative_intensity": null, "raman_active": true, "kinetic_energy": "Se 39%, Ge 35%, As 26%", "motion": "stretches Ge–Se"}, {"frequency_cm-1": 245, "symmetry": "Bg", "relative_intensity": null, "raman_active": true, "kinetic_energy": "As 56%, Ge 44%"}, {"frequency_cm-1": 271, "symmetry": "Bu (⊥ b)", "relative_intensity": 100, "raman_active": false, "kinetic_energy": "Ge 66%, Se 18%, As 16%", "motion": "stretches Ge–Se"}, {"frequency_cm-1": 290, "symmetry": "Bu (⊥ b)", "relative_intensity": 52, "raman_active": false, "kinetic_energy": "Ge 59%, Se 39%", "motion": "stretches Ge–Se"}, {"frequency_cm-1": 313, "symmetry": "Ag", "relative_intensity": null, "raman_active": true, "kinetic_energy": "Ge 67%, Se 17%, As 16%", "motion": "stretches Ge–Se"}]}, "ground_state": {"method": "r²SCAN+rVV10", "program": "dft", "energy_above_hull_meV_per_atom": 59, "magnetic_order": "none"}, "notes_on_the_results": {"notes": ["The second strongest line, at 233 cm⁻¹, is 85% as strong as the strongest, so a small error could make them change places.", "The Born charges, as means over directions and each element's atoms, are 2.32 for Ge, −0.92 for As and −1.40 for Se. A line's dipole needn't follow from the mean Born charges, since their principal values run from 1.31 to 3.14 for Ge, from −1.97 to −0.02 for As and from −2.39 to −0.55 for Se.", "The remaining notes are on the crystal's structure and ground state.", "The crystal lies 59 meV per atom above another structure of this formula, a measured one (COD 1524563) in space group Pnna.", "At its size, the gap in r²SCAN+rVV10 is typically 20 to 40% too narrow, by our tests, and can be under half the real one."]}, "run_times": {"this_property": ["r²SCAN+rVV10 finite-difference Γ-point phonons with their ground state (6 atoms, 288 k-points): 60 s on 16 vCPUs (AMD EPYC).", "r²SCAN DFPT permittivity and Born charges with their ground state (6 atoms, 288 k-points, further k-points of its own for the field's response): 52 s on 16 vCPUs (AMD EPYC).", "Together these used 30 vCPU-minutes."]}}